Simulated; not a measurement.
{"formula": "Fe3RhAl4", "space_group": "P4/mmm", "property": "altermagnetism and spin splitting", "method": {"name": "r²SCAN", "program": "dft", "known_error": "Its classing of a given order agreed with a second analysis for all 137 antiferromagnets in our tests, so it is as sure as the calculated order and structure."}, "notes": ["These values belong to the calculated collinear order, which may well not be the real one, and another order would have others.", "The remaining notes are on the crystal's structure and ground state.", "r²SCAN puts the magnetic metals Cr, Fe and Co too low in energy beside many of their compounds, so one that has been made can seem unstable, most of all where that element is among its competing phases.", "r²SCAN can give a metal moments that are too large, or that the real one lacks, and can choose the wrong order."], "values": {"is_altermagnet": false, "largest_spin_moment_within_a_sphere_μB": 2.23}, "structure": {"cell": {"a": 2.822, "c": 12.861}, "sites": [["Fe", "1a", 0, 0, 0], ["Fe", "2g", 0, 0, 0.2524], ["Rh", "1b", 0, 0, 0.5], ["Al", "2h", 0.5, 0.5, 0.1263], ["Al", "2h", 0.5, 0.5, 0.3767]], "relaxed_in": "r²SCAN", "starting_structure": "a calculated one from the Alexandria database"}, "ground_state": {"method": "r²SCAN", "program": "dft", "energy_above_hull_meV_per_atom": 40, "magnetic_order": "antiferromagnetic"}, "notes_on_the_results": {"notes": ["In the calculated order, spins are opposed in all of the Fe1–Fe1 pairs at 2.82 Å and in all of the Fe2–Fe2 pairs at 2.82 Å. An element's sites are numbered as they come in the structure. The real crystal's pattern can be another.", "It isn't an altermagnet, since a translation takes one spin's atoms to the other's, which makes the two spins' bands the same at every k-point.", "The remaining notes are on the crystal's structure and ground state.", "The search for the ground state also went on from the structure and moments of another calculation of this crystal, which had ended lower than its usual starts, and whose times aren't counted here. That calculation began from its own structure, in space group P4/mmm, which may have been a measured one."]}}